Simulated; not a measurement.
{"formula": "Fe2TiO5", "space_group": "C2/c", "property": "Raman spectrum", "method": {"name": "harmonic modes at Γ, from force constants by displacements in r²SCAN+U, and Raman tensors by perturbation theory in PBEsol, with Placzek's formula for a powder's areas at 532 nm and 300 K, off resonance", "program": "The DFT code, with our own scripts for the modes, their symmetries and their areas", "known_error": "In our tests on 11 magnets with a gap, ten of them with a U, half of 62 measured Raman lines were met within 1.2%, and nine in ten within 3.8%."}, "notes": ["Strongest means of largest area. Widths aren't calculated, and a narrow line may stand taller.", "At third order the DFT code takes a magnet only in a GGA without a U, whose gap is usually far too narrow, and the response may then be several times too large. So the lines' areas, the permittivity and any longitudinal frequency are unsettled, and nothing that rests on them counts as a value.", "Only a few kinds of bond are examined in naming a mode's motion, so it may also stretch others.", "Scattering by magnons is left out.", "The remaining notes are on the crystal's structure and ground state.", "A real form can lie above another if it is made at high pressure or temperature. DFT can also misrank two forms, as r²SCAN puts rutile above anatase, and hcp Co above bcc.", "In our tests on oxides, the gap in r²SCAN with a U missed measured ones by 0.5 eV on average, and was about as often too wide as too narrow.", "r²SCAN+U can choose the wrong magnetic order, or give one to a crystal that really has none."], "caution": "Some of these results are doubtful; see the notes after them.", "values": {"lines_allowed_by_symmetry": 21, "strongest_line_cm-1": null, "strongest_line_percent_of_area": null, "strongest_line_efficiency_1e-9_per_cm_per_sr": null, "total_efficiency_1e-9_per_cm_per_sr": null, "lines": [{"frequency_cm-1": 153, "symmetry": "Ag", "area_percent_of_strongest": null, "kinetic_energy_and_motion": "Fe 87%"}, {"frequency_cm-1": 157, "symmetry": "Bg", "area_percent_of_strongest": null, "kinetic_energy_and_motion": "Fe 89%"}, {"frequency_cm-1": 196, "symmetry": "Ag", "area_percent_of_strongest": null, "kinetic_energy_and_motion": "Fe 91%"}, {"frequency_cm-1": 200, "symmetry": "Bg", "area_percent_of_strongest": null, "kinetic_energy_and_motion": "O 80%, Fe 20%"}, {"frequency_cm-1": 272, "symmetry": "Bg", "area_percent_of_strongest": null, "kinetic_energy_and_motion": "Fe 76%, O 24%"}, {"frequency_cm-1": 278, "symmetry": "Ag", "area_percent_of_strongest": null, "kinetic_energy_and_motion": "O 55%, Fe 45%"}, {"frequency_cm-1": 298, "symmetry": "Bg", "area_percent_of_strongest": null, "kinetic_energy_and_motion": "Fe 70%, O 30%"}, {"frequency_cm-1": 313, "symmetry": "Ag", "area_percent_of_strongest": null, "kinetic_energy_and_motion": "O 70%, Fe 30%"}, {"frequency_cm-1": 356, "symmetry": "Bg", "area_percent_of_strongest": null, "kinetic_energy_and_motion": "O 84%, Fe 16%"}, {"frequency_cm-1": 365, "symmetry": "Ag", "area_percent_of_strongest": null, "kinetic_energy_and_motion": "O 84%, Fe 16%; stretches Fe–O"}, {"frequency_cm-1": 399, "symmetry": "Bg", "area_percent_of_strongest": null, "kinetic_energy_and_motion": "O 87%"}, {"frequency_cm-1": 418, "symmetry": "Ag", "area_percent_of_strongest": null, "kinetic_energy_and_motion": "O 83%, Fe 17%"}, {"frequency_cm-1": 440, "symmetry": "Bg", "area_percent_of_strongest": null, "kinetic_energy_and_motion": "O 98%; stretches Fe–O"}, {"frequency_cm-1": 455, "symmetry": "Ag", "area_percent_of_strongest": null, "kinetic_energy_and_motion": "O 95%; stretches Fe–O and Ti–O"}, {"frequency_cm-1": 502, "symmetry": "Bg", "area_percent_of_strongest": null, "kinetic_energy_and_motion": "O 99%; stretches Ti–O"}, {"frequency_cm-1": 534, "symmetry": "Bg", "area_percent_of_strongest": null, "kinetic_energy_and_motion": "O 93%; stretches Fe–O"}, {"frequency_cm-1": 534, "symmetry": "Ag", "area_percent_of_strongest": null, "kinetic_energy_and_motion": "O 97%; stretches Fe–O"}, {"frequency_cm-1": 580, "symmetry": "Ag", "area_percent_of_strongest": null, "kinetic_energy_and_motion": "O 95%; stretches Fe–O"}, {"frequency_cm-1": 615, "symmetry": "Bg", "area_percent_of_strongest": null, "kinetic_energy_and_motion": "O 97%; stretches Fe–O"}, {"frequency_cm-1": 684, "symmetry": "Ag", "area_percent_of_strongest": null, "kinetic_energy_and_motion": "O 99%; stretches Fe–O and Ti–O"}, {"frequency_cm-1": 745, "symmetry": "Bg", "area_percent_of_strongest": null, "kinetic_energy_and_motion": "O 97%; stretches Ti–O and Fe–O"}], "optical_modes_by_where_symmetry_allows_them": {"Raman": "10Ag + 11Bg", "infrared": "12Au + 12Bu"}, "mean_electronic_permittivity_in_PBEsol": null}, "structure": {"cell": {"a": 10.143, "b": 5.028, "c": 7.053, "beta": 111.07}, "sites": [["Fe", "8f", 0.1353, 0.4954, 0.2282], ["Ti", "4a", 0, 0, 0], ["O", "4e", 0, 0.8135, 0.25], ["O", "8f", 0.0823, 0.3333, 0.4505], ["O", "8f", 0.1849, 0.1523, 0.1503]], "relaxed_in": "r²SCAN+U (U = 2.5 eV on Fe and 1.4 eV on Ti)", "starting_structure": "a calculated one from the Materials Project"}, "ground_state": {"method": "r²SCAN+U", "program": "dft", "energy_above_hull_meV_per_atom": 32, "magnetic_order": "antiferromagnetic"}, "notes_on_the_results": {"notes": ["By the unsettled areas, the line of largest area, at 580 cm⁻¹ and of symmetry Ag, has an efficiency of 25877 × 10⁻⁹ per cm and steradian, and 23% of the area of all the lines. Together, they have 113778 × 10⁻⁹ per cm and steradian.", "The line at 455 cm⁻¹ is 66% as strong as the strongest, so the calculation's error could make them change places.", "In the vibration at 580 cm⁻¹, with the largest move of an atom taken as 0.1 Å, the first-order changes of length include −0.09 to +0.10 Å for Fe–O (1.89 to 2.15 Å long, and changing most at 2.00) and −0.08 to +0.02 Å for Ti–O (1.95 to 2.00 Å long, and changing most at 1.96).", "For the three strongest lines by the unsettled areas, the sites with at least 15% of the kinetic energy are: O2 (49%) and O3 (43%) in the Ag line at 580 cm⁻¹; O3 (67%) and O2 (27%) in the Ag line at 455 cm⁻¹; O2 (59%), O1 (21%) and Fe (17%) in the Ag line at 418 cm⁻¹. An element's sites are numbered in the structure's order.", "With a least direct gap of only 0.84 eV in PBEsol, the Raman strengths are rough, and in our test a gap of 1.2 eV gave ZnO the wrong strongest line. They grow fast as a gap narrows, so any error in the gap shows in them, and a laser of 2.33 eV that is near the real gap, or above it, gives other strengths, by resonance.", "A separate calculation of its harmonic spectrum, by frozen waves, found no imaginary mode at its own wavevectors.", "The remaining notes are on the crystal's structure and ground state.", "Another structure of this formula, one from the Materials Project in space group Cmc2_1, lies 13 meV per atom below the crystal."]}, "run_times": {"this_property": ["r²SCAN+U finite-difference Γ-point phonons with their ground state (32 atoms, 50 k-points, spin-polarised): 37 min on 16 vCPUs (AMD EPYC).", "PBEsol single point (32 atoms, 36 k-points, spin-polarised): 16 s on 4 vCPUs (AMD EPYC).", "PBEsol single point (32 atoms, 120 k-points, spin-polarised): 10 s on 16 vCPUs (AMD EPYC).", "PBEsol DFPT Raman tensors and χ⁽²⁾ with their ground state (32 atoms, 60 k-points, 480-point k-mesh for the field's response in a reduced basis, spin-polarised): 2.9 h on 32 vCPUs (Intel Xeon).", "PBEsol single point with band energies, 3 runs (32 atoms, 120 k-points, spin-polarised): from 15 s (bands at 24 k-points) to 46 s (bands at 9 k-points) on 16 vCPUs, summing to 1.7 min.", "Together these used 104 vCPU-hours."]}}